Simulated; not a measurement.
{"formula": "HfZr4Fe5", "space_group": "P4/mmm", "property": "relaxed structure and formation energy", "method": {"name": "r²SCAN", "program": "dft", "known_error": "On magnetic metals in our tests, it missed measured formation enthalpies by 0.08 eV per atom and volumes by 2% on average. Its competing phases and elements may have used any of our builds. Put on one zero, their energies agreed within 0.13 meV per atom in nine of ten, but about one magnetic run in fifty ended in another state."}, "notes": ["A learned potential took the relaxation's first steps, and DFT finished it. No distortion of lower symmetry was looked for, except any that an order of spins or orbitals brings, so the crystal may be unstable against one.", "The values with spin–orbit coupling rest on a further run, with no atom moved and the spins started along c. All the others leave it out.", "The hull is built from a list of measured and predicted phases of these elements, in the same method. Most of those were relaxed by a learned potential and then loosely by DFT, which in a few left the potential's cell as it was.", "In our tests the cohesive energies of 22 transition metals missed by 0.4 eV per atom on average, and a compound carries its elements' errors in proportion.", "The states at the Fermi level are averaged over about 0.1 eV.", "A label such as Zr1 counts that element's sites, in the structure's order.", "The formation energy is relative to hcp Hf, ω-Zr (lower in r²SCAN than its usual form) and ferromagnetic bcc Fe.", "Our list of phases has no other structure of this formula, so none was compared.", "r²SCAN puts the magnetic metals Cr, Fe and Co too low in energy beside many of their compounds, so one that has been made can seem unstable, most of all where that element is among its competing phases. In our tests, the formation energies of CoSb, Co₂P, Zr₂Co, HfCo₂, FeGe, FeSi and Cr₃Si lay about 0.1 to 0.2 eV per atom above measured ones, but those of Pt's alloys with Cr or Fe (CrPt₃, FePt, FePt₃ and Fe₃Pt) lay about as far below.", "r²SCAN can give a metal moments that are too large, or that the real one lacks, and can choose the wrong order."], "structure": {"cell": {"a": 3.19, "c": 15.711}, "sites": [["Hf", "1a", 0, 0, 0], ["Zr", "2g", 0, 0, 0.1987], ["Zr", "2g", 0, 0, 0.3996], ["Fe", "1d", 0.5, 0.5, 0.5], ["Fe", "2h", 0.5, 0.5, 0.0984], ["Fe", "2h", 0.5, 0.5, 0.2992]], "relaxed_in": "r²SCAN", "before_relaxation": {"source": "a calculated one from the Alexandria database", "space_group": "P4/mmm", "cell": {"a": 3.173, "c": 15.768}, "sites": [["Hf", "1a", 0, 0, 0], ["Zr", "2g", 0, 0, 0.1994], ["Zr", "2g", 0, 0, 0.3998], ["Fe", "1d", 0.5, 0.5, 0.5], ["Fe", "2h", 0.5, 0.5, 0.098], ["Fe", "2h", 0.5, 0.5, 0.299]]}}, "values": {"formation_energy_eV_per_atom": -0.048, "energy_above_hull_meV_per_atom": 118, "cohesive_energy_eV_per_atom": 5.29, "band_gap_eV": 0.0, "states_at_fermi_level_per_eV_per_atom": 0.41, "unenhanced_sommerfeld_coefficient_mJ_per_K2_per_mol_of_atoms": 0.97, "density_g_per_cm3": 8.55, "volume_Å3_per_atom": 15.98, "magnetic_order": "antiferromagnetic", "kind_of_order_is_decided_in_this_method": true, "net_moment_μB_per_formula_unit": 0.0, "formation_energy_with_spin_orbit_eV_per_atom": -0.053, "band_gap_with_spin_orbit_eV": 0.0, "states_at_fermi_level_with_spin_orbit_per_eV_per_atom": 0.41, "dimensions_of_bonding": 3, "is_polar": false, "nearest_neighbours_Å": {"Hf–Fe": 2.73, "Zr–Fe": 2.75}, "neighbours": {"Hf": "8 Fe at 2.73 Å, 2 Zr at 3.12 Å and 4 Hf at 3.19 Å", "Zr1": "8 Fe at 2.75 Å, 1 Hf at 3.12 Å and 5 Zr (1 at 3.16 and 4 at 3.19 Å)", "Zr2": "8 Fe at 2.75 Å and 6 Zr (2 at 3.16 and 4 at 3.19 Å)", "Fe1": "8 Zr at 2.75 Å and 6 Fe (2 at 3.15 and 4 at 3.19 Å)", "Fe2": "4 Hf at 2.73 Å, 4 Zr at 2.75 Å and 6 Fe (1 at 3.09, 1 at 3.15 and 4 at 3.19 Å)", "Fe3": "8 Zr at 2.75 Å and 6 Fe (2 at 3.15 and 4 at 3.19 Å)"}, "lowest_mixture_of_other_formulas": [{"formula": "ZrFe2", "space_group": "Fd-3m", "share_of_atoms": 0.45, "formation_energy_eV_per_atom": -0.199, "structure_is_from": "the Materials Project"}, {"formula": "HfFe2", "space_group": "Fd-3m", "share_of_atoms": 0.3, "formation_energy_eV_per_atom": -0.256, "structure_is_from": "the Materials Project"}, {"formula": "Zr", "share_of_atoms": 0.25}], "energy_above_that_mixture_meV_per_atom": 118}, "run_times": {"relaxation_and_ground_state": ["The learned potential PET-OMat, first guess at the structure, which DFT may not use (10 atoms): 12 s on 4 vCPUs (AMD EPYC).", "r²SCAN single point, 4 runs (10 atoms, spin-polarised): from 30 s (50 k-points) to 1.9 min (288 k-points, light settings) on 4 vCPUs (AMD EPYC), summing to 4.8 min.", "r²SCAN single point, 2 runs (20 atoms, 144 k-points, spin-polarised, light settings): 93 s to 2.1 min each on 16 vCPUs (AMD EPYC).", "r²SCAN relaxation, 8 runs (spin-polarised): from 23 s (10 atoms, 512 k-points, 4 steps) to 72 s (20 atoms, 256 k-points, 4 steps) on 16 vCPUs (AMD EPYC), summing to 5.7 min.", "r²SCAN single point, 20 runs (10 atoms): from 12 s (288 k-points, light settings) to 41 s (512 k-points, spin-polarised) on 4 vCPUs (AMD EPYC), summing to 10 min.", "r²SCAN single point, 25 runs (spin-polarised): from 17 s (20 atoms, 144 k-points, light settings) to 95 s (40 atoms, 108 k-points, light settings) on 16 vCPUs (AMD EPYC), summing to 12 min.", "r²SCAN single point with band energies (20 atoms, 256 k-points, bands at 120 k-points, spin-polarised): 75 s on 16 vCPUs (AMD EPYC).", "r²SCAN single point with density of states (20 atoms, 81 k-points, 648-point k-mesh for the density of states, spin-polarised): 33 s on 16 vCPUs (AMD EPYC).", "r²SCAN+SOC single point with density of states (20 atoms, 81 k-points, 648-point k-mesh for the density of states): 2.2 min on 16 vCPUs (AMD EPYC).", "Together these used 7.7 vCPU-hours."]}}